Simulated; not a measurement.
{"formula": "NiRuSb6", "space_group": "C2/m", "property": "Bader charges", "method": {"name": "r²SCAN, with Bader's analysis of the density", "program": "our DFT code", "known_error": "In our tests on over 100 crystals, our DFT code's and VASP's mean charges of an element differed by 0.01 e in the median, and by about 0.3 e at most, in perchlorates, where our DFT code's match a calculation with all the electrons."}, "notes": ["Sites are numbered by element in the order of the structure's list, and are given only where an element's atoms differ by 0.05 e or more.", "A Bader charge is not an oxidation state: in a salt it's usually smaller, and in an alloy it also counts how the atoms share the space.", "Our own script averages the atoms' charges, and gives any maximum of the density on a bond between two like atoms of a non-metal or metalloid to those atoms.", "Electrons between the atoms, as in an electride, count as an atom's unless the density has a maximum there.", "The values leave out spin–orbit coupling."], "caution": "The crystal's structure or ground state is in some doubt; see the notes after the results.", "values": {"mean_charges_e": {"Ni": -0.26, "Ru": -0.5, "Sb": 0.13}, "charges_of_unlike_sites_e": {"Sb1": 0.19, "Sb2": 0.06, "Sb3": 0.13, "Sb4": 0.13}, "mean_basin_volumes_Å3": {"Ni": 14.5, "Ru": 19.4, "Sb": 26.9}}, "structure": {"cell": {"a": 12.962, "b": 9.25, "c": 9.218, "beta": 134.66}, "sites": [["Ni", "4e", 0.25, 0.25, 0], ["Ru", "4f", 0.25, 0.25, 0.5], ["Sb", "4i", 0.1551, 0, 0.3208], ["Sb", "4i", 0.1571, 0, 0.9971], ["Sb", "8j", 0.0026, 0.338, 0.6589], ["Sb", "8j", 0.1626, 0.3439, 0.1612]], "relaxed_in": "r²SCAN", "starting_structure": "a calculated one from the Materials Project"}, "ground_state": {"method": "r²SCAN", "program": "our DFT code", "energy_above_hull_meV_per_atom": 0, "magnetic_order": "none"}, "notes_on_the_results": {"notes": ["The remaining notes are on the crystal's structure and ground state.", "The ground state's bands, in r²SCAN, touch or overlap only slightly, and that functional can close a real gap."]}, "run_times": {"this_property": ["Our DFT code, r²SCAN single point with Bader charges (16 atoms, 252 k-points): 42 s on 16 vCPUs (AMD EPYC)."]}}